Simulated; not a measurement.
{"formula": "AgPd2AuF8", "space_group": "P-1", "property": "magnetic ground state among collinear orders", "method": {"name": "r²SCAN+rVV10", "program": "dft", "known_error": "On insulators without a U in our tests, it told rightly whether a magnet has a net moment or is an antiferromagnet in 124 of 135, missed measured ordered moments by 0.4 μB on average, and gave an order to 9 of 22 that really have none. Its competing phases and elements may have used any of our builds. Put on one zero, their energies agreed within 0.13 meV per atom in nine of ten, but about one magnetic run in fifty ended in another state."}, "notes": ["The moments are spins alone, and a site's is that within a sphere whose radius is about 0.4 of its atom's shortest bond.", "A label such as F1 counts that element's sites, in the structure's order.", "The values with spin–orbit coupling rest on a further run, with no atom moved and the spins started along c. All the others leave it out.", "Without a U, the gap in r²SCAN+rVV10 of a compound with moments on an open d shell can be several times too narrow.", "With spin–orbit coupling a gap in r²SCAN+rVV10 is usually too narrow, so it needn't be nearer the real one than the gap without."], "caution": "Some of these results are doubtful; see the notes after them.", "structure": {"cell": {"a": 4.093, "b": 4.944, "c": 8.215, "alpha": 87.7, "beta": 86.74, "gamma": 87.42}, "sites": [["Ag", "1a", 0, 0, 0], ["Pd", "2i", 0.4899, 0.5046, 0.2475], ["Au", "1b", 0, 0, 0.5], ["F", "2i", 0.1062, 0.7548, 0.2968], ["F", "2i", 0.1252, 0.7338, 0.8032], ["F", "2i", 0.3895, 0.2615, 0.4411], ["F", "2i", 0.4124, 0.2512, 0.9407]], "relaxed_in": "r²SCAN+rVV10", "starting_structure": "a calculated one from the Alexandria database"}, "values": {"magnetic_order": "antiferromagnetic", "kind_of_order_is_decided_in_this_method": true, "net_moment_μB_per_formula_unit": 0.0, "site_moments_μB": {"Ag": [0.4, -0.4], "Au": [0.51, -0.51], "F1": [0.07, -0.07], "F2": [0.06, -0.06], "F3": [0.07, -0.07], "F4": [0.06, -0.06]}, "with_spin_orbit": {"sizes_of_spin_moments_μB": {"Ag": 0.38, "Au": 0.48}}, "without_it_on_the_same_k_points": {"sizes_of_spin_moments_μB": {"Ag": 0.4, "Au": 0.51}}, "list_of_orders": [{"order": "the ground state's order (spins opposed in none of the Ag–Ag pairs at 4.08 Å, all of the Ag–Au pairs at 4.10 Å and all of the Ag–Ag pairs at 4.96 Å)", "energy_meV_per_magnetic_atom": -2.5}, {"order": "spins opposed in all of the Ag–Ag pairs at 4.08 Å, none of the Ag–Au pairs at 4.10 Å and all of the Ag–Ag pairs at 4.96 Å", "energy_meV_per_magnetic_atom": -1.6}, {"order": "parallel spins", "energy_meV_per_magnetic_atom": 0}, {"order": "Ag opposed to Au (spins opposed in none of the Ag–Ag pairs at 4.08 Å, all of the Ag–Au pairs at 4.10 Å and none of the Ag–Ag pairs at 4.96 Å)", "energy_meV_per_magnetic_atom": 4.8}]}, "ground_state": {"method": "r²SCAN+rVV10", "program": "dft", "energy_above_hull_meV_per_atom": 106}, "notes_on_the_results": {"notes": ["By their coarse meshes of k-points, the list's energies can be several meV off.", "Spins are opposed in all of the Ag–Au pairs at 4.11 Å and in all of the Ag–Ag pairs at 4.94 Å. The spins form alternating (012) layers, 3.2 Å apart.", "This is the lowest state found from 26 collinear starts. The list's distances and energies, per Ag or Au atom, are from rougher runs with fewer k-points, on the structure relaxed from parallel spins. With the two compared states relaxed and with the full k-points, this state lies 6.2 meV per Ag or Au atom below parallel spins. The list leaves out further states, from +1.4 up."]}}